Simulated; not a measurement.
{"film": "amorphous In–Ga–Zn oxide (In:Ga:Zn = 5:1:6)", "defect": "one added H", "method": "Plane-wave PAW DFT in VASP 6.6.1, with the potentials In_d, Ga_d_GW, Zn, O and H, at 450 eV, in a periodic amorphous cell of about 72 metal atoms, made self-consistent at the one k-point (¼, ¼, ¼). Each run begins with a rough one in PBEsol, which in a charged cell gives a BRMIX warning, as it starts from neutral atoms. Every run is a single point at a structure that r²SCAN relaxed in our DFT code, in a cell that a learned potential had quenched. A defect's structure is a minimum from a search about one site. It needn't be the lowest there, nor its charge the stable one. The cell has one defect for about 100 O, and a uniform background cancels any charge. Its O are matched to the perfect film's by the least movement, which also names any vacant site, and a distance from the defect is from the nearest of that site and its H. r²SCAN and LAK are meta-GGAs, and HSE06 is a screened hybrid. A shift is a core electron's binding energy, as XPS sees it, less its element's mean in the perfect cell. An initial-state shift has no hole, and is that of the depth of r²SCAN's 1s level, for the metals too. A shift with the hole comes from the cost in total energy of taking an electron from one atom's O 1s, In 3d, Ga 2p or Zn 2p shell and out of the cell, while the valence electrons relax, without spin, and the atoms and the other core electrons are held. That cost less the 1s level's depth is set against its mean over eight O, or two atoms of that metal, drawn at random from the perfect cell, and the difference is added to the initial-state shift. A defect's cell is aligned with the perfect one on the levels of the half of the atoms that lie furthest from the defect. The atoms described are any hydroxyl's O, the nearest metal to any H on metal and, where electrons are trapped, the nearby metal or pair of metals whose spheres gain most s electrons in r²SCAN. Beside an H, those must also match the metals that hold the electrons in our DFT code. If that leaves no O or no metal, the most changed one is added, which is that within 4 Å whose 1s level the defect moves most, up or down. In, Ga and Zn count as bonded to O within 2.65, 2.35 and 2.5 Å, and to H within 2.45, 2.2 and 2.25, and H to O within 1.3.", "film's_making": "The film is modelled by 7 cubic, periodic and stoichiometric cells of 162 atoms, with no surface and no hydrogen of their own. A learned potential cooled each from a melt, at 10 K/ps from 1,900 to 700 K, at no pressure. 1 more of this film's cells was dropped for beginning to crystallise. r²SCAN relaxed the cells to zero pressure, though a cube keeps a shear stress of about 1 GPa, and aged them: it put a vacancy (neutral, and +2) or a proton at each O, or a hydride beside each metal atom, relaxed, undid that and relaxed again, and kept any form that was over 0.04 eV lower with no O–O or metal–metal bond. A wider search can still find lower ones. A sputtered or ALD film isn't made so, and its structure may differ.", "known_errors": "An initial-state shift can have the wrong sign beside a defect: in our first 450 or so defects, r²SCAN's hole added 0.4 to 1.0 eV at a hydroxyl, and took 0.3 to 1.0 eV from a metal with trapped electrons, 0.2 ± 0.1 from a hydride's metal and 0.1 ± 0.2 from an O beside a vacancy. Beside a charged defect that was alone, with no free carriers, the shifts would be roughly 0.2 eV higher for each positive charge and lower for each negative one, which can be 100% of them, and that isn't added. The few drawn atoms leave the zero of the shifts with a hole unsure by about 0.04 eV, or 8% of a shift of 0.5 eV. In five defects' cells, a cutoff of 600 eV or four k-points moved r²SCAN's shifts by at most 0.01 eV, or 2% of their mean size. Between gases, such shifts were within about 5% of those of PySCF with all electrons, though each metal had only two or three gases. No larger cell was tried, and no second code has repeated a film.", "lab_check": "Against hydroxyls' measured O 1s shifts in eight crystalline hydroxides and oxyhydroxides, r²SCAN's were 14% (0.16 eV) off on average, mostly too small, which passes our bar of 25%. LAK's and HSE06's were 12% off. In amorphous InGaZnO₄, ZnGa₂O₄ and ZnAl₂O₄, seven separations of O 1s from a metal's line, less the same in that metal's own oxide, were 92% (0.23 eV) off in r²SCAN, which misses that bar, though the sources themselves scatter by 0.1 to 0.3 eV. The shifts of metal–metal bonds in GaSe and InSe had the right sign and were 33% too small, but are too few for a test. No shift at a vacancy or a hydride was checked.", "series": "XPS shifts: added H atoms in amorphous In–Ga–Zn oxide (In:Ga:Zn = 5:1:6)", "cell": {"name": "cell 5, site 76", "atoms_with_no_defect": "In30 Ga6 Zn36 O90", "side_Å": 12.78, "film's_density_g/cm³": 6.14}, "charge": "+1", "hydrogen_is": "a hydroxyl", "atoms_within_4_Å_of_the_defect_or_described_below,_by_their_numbers_in_this_cell,_xyz_in_Å": "H 162: 0.00 0.00 0.00; O 138: 0.82 -0.13 -0.50; O 82: -1.62 1.46 0.24; Zn 37: 1.45 1.79 -0.79; Ga 35: -1.44 1.45 -1.59; Zn 66: 2.26 -0.76 1.07; O 84: 0.64 -1.98 1.62; Zn 54: -0.46 2.05 1.77; In 14: 0.62 -2.64 -0.46; O 149: -1.65 -0.06 -2.55; O 88: -1.58 -2.51 -0.80; O 76: 1.09 2.76 0.87; O 116: 0.40 0.81 2.97; Zn 38: 0.11 -0.52 -3.10; O 153: 0.08 2.35 -2.12; Zn 48: -2.95 0.42 1.16; O 158: -2.27 -1.20 2.07; In 1: -0.53 -1.05 3.24; O 104: 2.75 -2.18 -0.36; O 122: 0.82 -2.29 -2.58; O 80: 3.32 0.92 1.00; Zn 57: -2.50 -2.75 0.93; In 27: -3.10 -1.38 -1.85; Zn 36: 2.94 -1.41 -2.24; O 106: -3.94 -0.48 -0.21", "atoms": [{"line": "O 1s of atom 138", "is": "a hydroxyl's O", "neighbours_(and_how_many_O_each_metal_has)": "Zn at 2.04 Å (4 O), Zn at 2.22 Å (5 O), In at 2.52 Å (6 O); H at 0.970 Å", "from_the_defect_Å": 0.97, "in_the_perfect_film": "Zn at 1.95 Å (4 O), Zn at 2.18 Å (5 O), Zn at 2.21 Å (5 O), In at 2.29 Å (6 O)", "moved_from_there_Å": 0.38, "initial-state_shift_in_r²SCAN_eV": 0.79, "of_which_the_change_from_the_perfect_film_eV": 1.41, "shift_with_the_hole_eV": {"r²SCAN": 1.53, "LAK": 1.71, "HSE06": 1.53}}, {"line": "Zn 2p of atom 38", "is": "the most changed metal within 4 Å", "neighbours": "O at 1.90, 1.97, 1.99 and 2.09 Å; nearest metal Ga at 2.93 Å", "from_the_defect_Å": 3.14, "in_the_perfect_film": "O at 1.94, 1.98, 1.99, 2.18 and 2.33 Å; nearest metal Ga at 2.81 Å", "moved_from_there_Å": 0.3, "initial-state_shift_in_r²SCAN_eV": 0.46, "of_which_the_change_from_the_perfect_film_eV": 0.43, "shift_with_the_hole_eV": {"r²SCAN": 0.43, "LAK": 0.47, "HSE06": 0.46}}], "other_atoms_within_4_Å": {"columns": "the atom (and its neighbours), its distance from the defect in Å, its initial-state shift in r²SCAN, and the change in that from the perfect film, in eV", "rows": ["O 82 (InGaZn2) 2.19 0.53 0.08", "Zn 37 (4 O) 2.44 0.01 0.32", "Ga 35 (4 O) 2.58 -0.09 0.09", "Zn 66 (5 O) 2.61 0.08 0.04", "O 84 (In3Zn) 2.64 0.22 0.06", "Zn 54 (4 O) 2.75 0.16 0.10", "In 14 (6 O) 2.75 0.58 0.24", "O 149 (InGaZn) 3.04 0.43 0.17", "O 88 (In2Zn2) 3.07 0.24 0.02", "O 76 (Zn4) 3.09 0.16 0.07", "O 116 (InGaZn) 3.10 0.51 0.07", "O 153 (InGaZn) 3.16 0.00 0.13", "Zn 48 (4 O) 3.20 -0.26 0.01", "O 158 (In2Zn2) 3.30 -0.12 -0.01", "In 1 (5 O) 3.44 0.01 0.04", "O 104 (In2Zn2) 3.53 0.15 0.30", "O 122 (InGaZn2) 3.54 0.31 0.30", "O 80 (In2Zn2) 3.59 -0.13 0.00", "Zn 57 (4 O) 3.83 -0.25 -0.01", "In 27 (5 O) 3.86 0.13 0.03", "Zn 36 (5 O) 3.95 -0.11 0.20", "O 106 (InZn3) 3.97 0.07 0.01"]}, "initial-state_shifts_in_r²SCAN_of_the_cell's_89_O_other_than_a_hydroxyl's": {"mean_change_from_the_perfect_film_of_the_12_within_4_Å_eV": 0.1, "greatest_eV": {"here": 0.99, "at_the_same_sites_in_the_perfect_film": 0.97}, "number_over_+0.8_eV": {"here": 3, "at_the_same_sites_in_the_perfect_film": 3}}, "rough_addition_to_the_shifts_beside_the_defect_if_it_were_alone,_with_no_background_or_free_carriers,_as_a_point_charge_in_the_film's_calculated_static_permittivity_eV": 0.19, "mean_seconds_for_one_hole_on_16_vCPUs,_with_the_last_two_starting_from_r²SCAN's_orbitals": {"the start in PBEsol": 236, "r²SCAN": 458, "LAK": 579, "HSE06": 2426}, "run_times": ["r²SCAN ground state, with core levels and field gradients, in VASP, 2 runs (162 to 163 atoms): 434 to 504 s each on 16 vCPUs (Intel Xeon).", "single points with a core hole in r²SCAN, then LAK, then HSE06, in VASP, 2 runs (163 atoms): 3,530 to 3,871 s each on 16 vCPUs (AMD EPYC, Intel Xeon).", "LAK ground state, with core levels and field gradients, in VASP (163 atoms): 496 s on 16 vCPUs (AMD EPYC).", "HSE06 ground state, with core levels and field gradients, in VASP (163 atoms): 2,081 s on 16 vCPUs (Intel Xeon)."]}